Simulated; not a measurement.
{"formula": "KSbSe2", "space_group": "P-1", "property": "relaxed structure and ground state", "method": {"name": "HSEsol", "program": "dft", "in_general": "The crystal is relaxed with density functional theory in a plane-wave PAW code, using HSEsol, a hybrid of PBEsol with a quarter of exact exchange at short range, with spin. DFT starts from a learned potential's guess (PET-MAD or PET-OMat) where that lies near the starting structure, and from the starting structure too where the guess goes far. A few collinear magnetic orders are tried wherever a moment survives, and the relaxation keeps the starting symmetry unless such an order lowers it. All this is at 0 K, for perfectly ordered crystals, without zero-point energy, spin–orbit coupling, a Hubbard U or long-range dispersion forces. Here r²SCAN relaxes each crystal first and searches its magnetic orders. HSEsol then relaxes it again on a coarser k-mesh, and its energy is corrected to the usual mesh by the change that r²SCAN shows between the two. In HSE06, where we tested it, that leaves an error of about 2 meV per atom in an insulator, and up to 20 in a metal. Where both functionals give a crystal no moments and a gap of over 0.15 eV, and r²SCAN shows that the coarser mesh displaces its structure, that is corrected in the same way.", "caveats": ["HSEsol keeps HSE06's screening length, which HSE06's authors chose partly by its agreement with 13 solids' measured band gaps, and this crystal may have been among them."]}, "values": {"volume_Å3_per_atom": 30.11, "density_g_per_cm3": 4.39, "formation_energy_eV_per_atom": -0.754, "band_gap_eV": 2.05, "least_direct_gap_eV": 2.05, "magnetic_order": "none"}, "structure": {"cell": {"a": 6.413, "b": 6.418, "c": 12.366, "alpha": 98.48, "beta": 99.25, "gamma": 102.38}, "sites": [["K", "2i", 0.057, 0.3157, 0.1517], ["K", "2i", 0.4229, 0.7336, 0.5907], ["Sb", "2i", 0.0742, 0.1993, 0.648], ["Sb", "2i", 0.492, 0.7739, 0.0885], ["Se", "2i", 0.0601, 0.2105, 0.4052], ["Se", "2i", 0.1023, 0.2173, 0.877], ["Se", "2i", 0.4798, 0.8202, 0.866], ["Se", "2i", 0.4872, 0.2548, 0.6747]], "relaxed_in": "HSEsol", "starting_structure": "a measured one from the Crystallography Open Database", "before_relaxation": {"space_group": "P-1", "cell": {"a": 6.445, "b": 6.45, "c": 12.481, "alpha": 99.25, "beta": 99.44, "gamma": 103.16}, "sites": [["K", "2i", 0.0637, 0.3241, 0.1536], ["K", "2i", 0.4159, 0.7264, 0.5868], ["Sb", "2i", 0.0792, 0.1955, 0.6512], ["Sb", "2i", 0.4912, 0.7759, 0.086], ["Se", "2i", 0.0631, 0.2142, 0.4057], ["Se", "2i", 0.1036, 0.2157, 0.8792], ["Se", "2i", 0.4758, 0.8173, 0.8646], ["Se", "2i", 0.4909, 0.2526, 0.6762]]}}, "measured": ["Measured at an unlisted temperature: a = 6.445 Å, b = 6.450 Å, c = 12.481 Å, α = 99.25°, β = 99.44° and γ = 103.16° (Zeitschrift für Naturforschung B 32, 1346, 1977; COD 7221206). The relaxed volume is 1.2% smaller. In the measured cell, the relaxed fractional coordinates put every atom within 0.07 Å of its measured place."], "notes_on_the_results": {"notes": ["Relaxed KSbSe₂: space group P-1, 16 atoms in the primitive cell, 30.11 Å³ per atom, 4.39 g/cm³", "Neighbours: K1 and K2 have 7 Se at 3.20 to 3.82 Å. Sb1 and Sb2 have 4 Se at 2.54 to 3.00 Å [SbSe₄, with angles of 87 to 178°]. Se1 has 2 Sb at 2.54 and 3.00 Å and 4 K (3 at 3.20 to 3.30 and 1 at 3.82 Å). Se2 and Se3 have 2 Sb at 2.54 to 2.80 Å (93° apart) and 3 K at 3.30 to 3.43 Å. Se4 has 2 Sb at 2.56 and 2.95 Å (90° apart) and 4 K at 3.27 to 3.68 Å. The shortest K–Sb distance is 3.86 Å, K–K 3.87 Å and Sb–Sb 3.88 Å.", "Formation energy: −0.754 eV per atom, from bcc K (space group Im-3m), rhombohedral Sb (space group R-3m) and trigonal Se (space group P3_121).", "Magnetism: no moments.", "r²SCAN had relaxed the crystal to 31.54 Å³ per atom.", "Band gap (HSEsol): 2.05 eV, direct, at the zone-boundary point k = (0, 0.5, 0). The valence bands are as high at the zone-boundary point k = (0.5, −0.5, 0), to within 0.01 eV. On this structure r²SCAN's gap is 1.72 eV, and direct. Here k is in the reciprocal axes of the conventional cell."]}, "run_times": {"this_calculation": ["r²SCAN single point, 3 runs (16 atoms): from 16 s (24 k-points, spin-polarised) to 21 s (100 k-points) on 16 vCPUs (Intel Xeon), summing to 58 s.", "r²SCAN single point (16 atoms, 18 k-points): 7 s on 4 vCPUs (AMD EPYC).", "r²SCAN relaxation (16 atoms, 24 k-points, 9 steps): 27 s on 16 vCPUs (Intel Xeon).", "HSEsol relaxation (16 atoms, 18 k-points, 6 steps): 5.5 min on 32 vCPUs (AMD EPYC).", "r²SCAN single point with band energies, 3 runs (16 atoms, 24 k-points): from 13 s (bands at 111 k-points) to 23 s (bands at 90 k-points) on 16 vCPUs, summing to 50 s.", "HSEsol single point with band energies (16 atoms, 24 k-points, bands at 6 k-points): 1.9 min on 32 vCPUs (AMD EPYC).", "Together these used 4.6 vCPU-hours."]}}